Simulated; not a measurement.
{"formula": "SrMg2Au4Zn", "space_group": "R-3m", "property": "Mössbauer parameters", "of": {"nucleus": "197Au"}, "method": {"name": "r²SCAN", "program": "dft", "known_error": "Those of linear gold(I) were 11 to 38% too small, and those of square-planar gold(III) up to 1.9 mm/s off, most of all where the measured one is near zero."}, "notes": ["Spin–orbit coupling is left out, which can move the gradients at and beside Au. In our tests it moved some heavy elements' by next to nothing, and Bi's in Bi₂Se₃ by over half.", "The line was fitted to shifts from −1.47 to +2.45 mm/s, so one outside that range may be further off."], "caution": "Some of these results are doubtful; see the notes after them.", "values": {"sites": {"Au1": {"isomer_shift_mm_per_s": null, "quadrupole_splitting_mm_per_s": 0.69, "Vzz_1e21_V_per_m2": 6.55, "asymmetry": 0, "Vzz_axis": "along c (towards a neighbouring Mg)"}, "Au2": {"isomer_shift_mm_per_s": null, "quadrupole_splitting_mm_per_s": -0.12}}}, "structure": {"cell": {"a": 4.534, "c": 27.756}, "sites": [["Sr", "3a", 0, 0, 0], ["Mg", "6c", 0, 0, 0.2347], ["Au", "6c", 0, 0, 0.1338], ["Au", "6c", 0, 0, 0.4045], ["Zn", "3b", 0, 0, 0.5]], "relaxed_in": "r²SCAN", "starting_structure": "a calculated one from the Alexandria database"}, "ground_state": {"method": "r²SCAN", "program": "dft", "energy_above_hull_meV_per_atom": 72, "magnetic_order": "none"}, "notes_on_the_results": {"notes": ["The parameters are for atoms at rest. Velocities are for the γ ray of 77.3 keV. The splitting has the sign of eQVzz, for the ground level's tabulated quadrupole moment Q of +547 mb (Stone, IAEA, INDC(NDS)-0833, 2021). A site's number counts its element's sites in the structure's order.", "At Au1 the isomer shift comes out as +3.41 mm/s.", "At Au1, a coarser mesh of k-points changes the quadrupole splitting by 0.04 mm/s.", "At Au2 the isomer shift comes out as +6.44 mm/s.", "At Au2, a coarser mesh of k-points changes the quadrupole splitting by 0.08 mm/s.", "So its gradient, in 10²¹ V/m², isn't given as a value: Vzz = −1.15 along c (towards a neighbouring Zn) and η = 0.", "By Löwdin's projections in the DFT code, Au1's d orbitals hold 9.81 electrons, and dxy + dx²−y² − (dxz + dyz)/2 − dz² is 0.00, with z along the axis of Vzz; Au2's d orbitals hold 9.77 electrons, and dxy + dx²−y² − (dxz + dyz)/2 − dz² is 0.00, with z along the axis of Vzz. These counts move charge from anions to cations, so they compare only between sites with like neighbours, and to about 0.03 electron. A positive imbalance makes Vzz more positive, but uneven p orbitals, which aren't counted, often outweigh it.", "The isomer shift is against a source in Pt, from the density at the nucleus by a straight line that is fitted to the measured shifts of 12 sites. It misses those by nearly a fifth of their range, so the shift isn't given as a value."]}, "run_times": {"this_property": ["r²SCAN single point with electric field gradients (8 atoms, 2,700 k-points): 3.1 min on 4 vCPUs (Intel Xeon).", "r²SCAN single point with electric field gradients on a coarser k-mesh as a check (8 atoms, 1,372 k-points): 56 s on 4 vCPUs (Intel Xeon).", "r²SCAN single point (8 atoms, 578 k-points): 33 s on 4 vCPUs (Intel Xeon).", "Together these used 18 vCPU-minutes."]}}